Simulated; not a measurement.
{"formula": "Tm3Au3Sb4", "space_group": "I-43d", "property": "refractive index and optical absorption", "method": {"name": "r²SCAN by independent particles, moved to HSE06's gap, without excitons, local fields, phonons or spin–orbit coupling", "program": "our DFT code"}, "notes": ["If p, d or f levels of Au and Sb form a band edge, spin–orbit coupling mixes them, which can brighten a weak or forbidden transition, though not one that parity forbids. The 4f electrons of Tm are held in the core, so every transition from or to them is missing, and the real crystal can absorb light below these onsets.", "The onsets share the error of HSE06's gap. In our tests on six semiconductors with 4f electrons in the core, HSE06's gap was narrower than the measured one, mostly an edge of absorption, by 0.35 eV on average and by up to 0.6.", "The remaining notes are on the crystal's structure and ground state.", "Tm is calculated as trivalent, with its 4f electrons held in the core, so their moment and levels are left out. Its PAW file is pslibrary's, regenerated with an added f projector that was set by agreement with VASP.", "Tm's empty 4f level may really lie below the conduction band, and narrow the gap.", "The ground state's values with spin–orbit coupling are our DFT code's without it, plus the changes that VASP finds in r²SCAN, since our DFT code can't add it with our PAW files that hold 4f electrons in the core."], "caution": "Some of these results are doubtful; see the notes after them.", "values": {"refractive_index_at_long_wavelengths": 4.61, "electronic_permittivity": 21.3, "refractive_index_at_589_nm": 5.38, "abbe_number": null, "onset_of_direct_absorption_at_1_per_μm_eV": 1.28, "onset_above_band_gap_eV": 0.31, "onset_of_direct_absorption_at_10_per_μm_eV": 1.62, "direct_absorption_at_589_nm_per_μm": 73, "efficiency_of_an_ideal_solar_cell_0.5_μm_thick_by_direct_absorption_percent": 23.2}, "structure": {"cell": {"a": 9.811}, "sites": [["Tm", "12a", 0.375, 0, 0.25], ["Au", "12b", 0.875, 0, 0.25], ["Sb", "16c", 0.0885, 0.0885, 0.0885]], "relaxed_in": "r²SCAN", "starting_structure": "a calculated one from the Materials Project"}, "ground_state": {"method": "r²SCAN", "program": "our DFT code", "energy_above_hull_meV_per_atom": 0, "magnetic_order_without_4f_moments": "none"}, "notes_on_the_results": {"notes": ["Every transition is moved up by 0.22 eV, which makes the least direct gap 1.17 eV, as in HSE06. The band gap in HSE06 is 0.97 eV, and without phonons nothing is absorbed between the two.", "The transition across r²SCAN's least direct gap, at Γ, is weak: its Kane energy 2|p|²/m is 0.05 eV, as a mean over polarisations. Several states lie at each end, and the Kane energy is summed over those at one end. The first transition at that point whose mean Kane energy is 1 eV or more lies 0.52 eV higher.", "Up to 8 eV, the mean ε₂, smoothed by 0.1 eV, has a peak of 35 at 2.0 eV.", "Light of 589 nm lies above the direct gap, so the index there is the real part of a complex one, which we haven't tested and which can change fast with the wavelength. The index doesn't rise from 656 nm to 486, where it is 6.41 and 4.70, so it has no Abbe number.", "Sunlight (AM1.5G) offers 49.8 mA/cm² above the band gap of 0.97 eV, of which a film 500 nm thick on a mirror, with no reflection at its front, absorbs 37.3 by direct transitions. With only the radiative loss of a perfect absorber with that gap, a film's efficiency would be 23.2%.", "Spin–orbit coupling, which is left out, narrows the least direct gap by an estimated 0.12 eV, and may move the onsets by as much.", "The remaining notes are on the crystal's structure and ground state.", "Without spin–orbit coupling, a narrow gap in r²SCAN of a compound of Sb, Te, Hg or Tl can be too wide as well as too narrow."], "on_the_method": {"known_error": "We have no test with 4f electrons held in the core, and in our tests on 54 other crystals with direct gaps over 1.2 eV, it missed the refractive index measured below the gap by 3% on average."}}, "run_times": {"this_property": ["Our DFT code, HSE06 single point with band energies (20 atoms, 32 k-points, bands at 2 k-points): 3.6 min on 16 vCPUs (AMD EPYC).", "Our DFT code, r²SCAN single point with independent-particle optics, 2 runs (20 atoms, 5×5×5 k-mesh): 76 s (1 k-point for the optics, 60 empty bands) and 14 min (117 empty bands, k·p interpolation between the k-points) on 4 vCPUs (AMD EPYC).", "Together these used 2.0 vCPU-hours."]}}